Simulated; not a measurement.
{"formula": "MgCd4S5", "space_group": "I-4", "property": "point defect", "of": {"defect": "Li on Mg's site"}, "method": {"name": "r²SCAN+rVV10 supercell at one k-point, searched from several starting structures in PBEsol, corrected for its size, and set against HSE06's band edges", "program": "VASP 6.6.1, with our DFT code for the band edges and the permittivity, and pydefect 0.10.1 for the correction", "known_error": "Twenty-four acceptors' levels were 0.26 eV from measured ones on average, and mostly too deep, and localised holes were up to 0.8 eV too deep; formation energies were 0.5 eV off for Schottky and Frenkel pairs, nearly all in halides, and a like calculation of neutral oxygen vacancies was 0.8 eV off."}, "notes": ["Charges from +1 to −1 were calculated, in a supercell of 50 atoms whose images lie 10.9 Å apart. There, at one mean-value k-point, away from Γ, VASP relaxed ten defect structures with PBEsol, and then, with r²SCAN+rVV10, the best at each charge that the defect held. A relaxation stops, often at its first step in the second functional, once it is predicted to gain under 4 meV more in the first or 8 meV in the second, and that gain is counted. One that runs out of steps may have up to 50 meV left. The size correction (after Kumagai and Oba) uses a static permittivity of 8.2.", "The remaining notes are on the crystal's structure and ground state.", "The gap in r²SCAN+rVV10 is typically 20 to 30% too narrow, by our tests."], "caution": "Some of these results are doubtful; see the notes after them.", "structure": {"cell": {"a": 9.181, "c": 5.81}, "sites": [["Mg", "2a", 0, 0, 0], ["Cd", "8g", 0.1005, 0.2981, 0.5008], ["S", "2c", 0, 0.5, 0.25], ["S", "8g", 0.0966, 0.8053, 0.7585]], "relaxed_in": "r²SCAN+rVV10", "starting_structure": "a calculated one, made by putting other elements into a structure from the Materials Project or the Crystallography Open Database and relaxing it with the learned potential PET-OMat"}, "values": {"host_band_gap_eV": 2.58, "stable_charges": [1, 0, -1], "transition_levels": [{"charges": "+1/0", "above_valence_band_eV": 0.38, "below_conduction_band_eV": 2.21}, {"charges": "0/-1", "above_valence_band_eV": 0.45, "below_conduction_band_eV": 2.13, "kind": "hole localised at the defect"}], "formation_energy_with_fermi_level_at_valence_band_top_eV": {"+1": 0.84, "0": 1.21, "-1": 1.66}, "formation_energy_with_fermi_level_in_mid_gap_eV": 0.37, "growth_for_these_energies": {"favours_the_defect": "most", "chemical_potentials_from_elements_at_0_K_eV": {"Li": -2.26, "Mg": -3.38}, "in_equilibrium_with": ["the phases into which the crystal would decompose, in its place", "solid MgS from the Materials Project", "solid Li₂S from the Materials Project", "solid MgS₂ (structure by analogy)"]}, "unpaired_electrons": {"+1": 0, "0": 1, "-1": 0}, "capture_of_a_carrier": {"charge_before": 0, "captures": "electron", "zero_phonon_line_eV": 2.14, "relaxation_energy_eV": 0.61, "mean_phonon_energy_meV": 22, "huang_rhys_factor": 27.1, "classical_barrier_to_nonradiative_capture_eV": 0.96, "emission_peak_if_radiative_eV": 1.53, "emission_width_at_300_K_eV": 0.43}}, "ground_state": {"method": "r²SCAN+rVV10", "program": "our DFT code", "energy_above_hull_meV_per_atom": 14, "magnetic_order": "none"}, "notes_on_the_results": {"notes": ["Aligned by the mean electrostatic potential, HSE06's valence-band top lies 0.38 eV below r²SCAN+rVV10's, and its conduction-band bottom 0.23 eV above r²SCAN+rVV10's, whose gap is 1.97 eV with the supercell's settings. Unless it is said below, a deep level stays put while those edges move, so its depth changes by that edge's shift.", "At the level (0/−1) the hole is localised on a single S (one with 3 Cd and 1 Li neighbours). Its energy is taken from the orbital that it empties, in the distorted cell with that orbital filled, since r²SCAN would spread it out, and moves with the valence-band top from r²SCAN to HSE06.", "At a charge of −1, it has 4 S at 2.40 Å, where Mg had 4 S at 2.44 Å. At a charge of +1, it has 4 S at 2.28 to 2.41 Å, where Mg had 4 S at 2.44 Å, and lies 0.4 Å off the site, and 2 S atoms have moved 1.0 Å off their sites, and two S have formed a bond of 2.10 Å. At a charge of 0 the defect has the localised hole. 63% of its orbital is on one S, with 7% on another S nearby. The first S's bond to Li, of 2.40 Å, lengthens by 0.57 Å, and its 3 bonds to Cd, of 2.50 Å, lengthen by 0.06 Å. The S moves 0.40 Å relative to those neighbours.", "These energies put the crystal 14 meV per atom above its competing phases of other formulas, which is within the functional's error, so it is taken as level with them, which narrows the chemical potentials' range or fixes them.", "At a charge of 0 the defect can capture an electron from the conduction-band bottom, which frees 2.14 eV. The atoms then move, by 4.3 amu^½ Å in mass-weighted distance, and give 0.61 eV to phonons, so the emission peaks at 1.53 eV. Of that relaxation, 0.13 eV is the correction for the cell's size, mostly for the ions' polarisation beyond it. The motion and its forces are only those within the cell. By the forces that set off that motion, the phonons' mean energy is 22 meV, and so the Huang–Rhys factor is 27. That makes the band 0.28 eV wide at half its height in the cold, and 0.43 eV at 300 K. The two states' parabolas cross 0.96 eV up, which is the classical barrier to capture without light. Any error in HSE06's gap passes into these energies. Stiff modes rule the phonons' mean energy, so the Huang–Rhys factor is a lower bound. In our tests in GaN, this method's emission peaks were 0.15 to 0.9 eV too low.", "With the Fermi level less than 0.92 eV below the conduction-band bottom its energy is below zero, so it would form until it had pushed the Fermi level back.", "The charge 0 is stable by only 0.04 eV, which is within this method's error, so it may not be stable at all. This Li has no valence electron left to give once the defect's charge is −1, so at +1 the further holes are on the host's atoms. Only the nearest neighbours are listed, so longer bonds may be left out. HSE06 often makes so wide a gap too narrow, by a few tenths of an eV or, in the widest, by over 2 eV, so levels may lie further from one edge or both than is given, and one just inside the true gap may be missed. The edges' error also passes into the formation energies of charged states, and of those with a shallow or localised carrier."]}, "run_times": {"this_property": ["Our DFT code, r²SCAN single point, 2 runs (10 atoms): 8 s (45 k-points) and 16 s (160 k-points) on 4 vCPUs (AMD EPYC).", "Our DFT code, r²SCAN single point with band energies, 2 runs (10 atoms, 45 k-points): 8 s (bands at 3 k-points) and 15 s (bands at 42 k-points) on 4 vCPUs (AMD EPYC).", "Our DFT code, HSE06 single point (10 atoms, 45 k-points): 36 s on 16 vCPUs (AMD EPYC).", "Our DFT code, r²SCAN single point with band energies (10 atoms, 5×5×5 k-mesh, bands at 4 k-points): 12 s on 4 vCPUs (AMD EPYC).", "Our DFT code, r²SCAN DFPT Γ-point phonons, permittivity and Born charges with their ground state (10 atoms, 81 k-points, further k-points of its own for the field's response): 50 s on 16 vCPUs (AMD EPYC).", "pydefect, finite-size charge corrections, 13 runs: 2 to 3 s each on 4 vCPUs (AMD EPYC), summing to 35 s.", "Its runs, timed or not, include those on the perfect crystal, and any on an element, but not those behind its hull of competing phases."]}}